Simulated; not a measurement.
{"formula": "MgMnAsO6", "space_group": "P-31c", "property": "orbital make-up of the electronic states", "method": {"name": "r²SCAN+U (U = 1.7 eV on Mn), with Löwdin's projections of the states", "program": "our DFT code", "known_error": "In our tests on eleven compounds of Cr to Ni, VASP's U, which acts on other orbitals than our DFT code's, gave the d states 1 to 9 points more of the valence edge, in one made the lowest empty state another band's, and moved the d states' centre up by up to 0.4 eV and the anion's p down by up to 0.6 in the five where those were compared, while another choice of orbitals often changes a share by 10 to 60% of itself."}, "notes": ["Our DFT code projects the states on free atoms' orbitals, made orthogonal by Löwdin's method, and our own script averages over energy, so counts and shares are approximate.", "A shell's centre is the mean energy of the middle 80% of its filled states, over all its element's atoms, and its marks are the means around their 10% and 90% points. Its count includes its share of the bonds, so a formally empty shell has one too.", "What a shell has below the lowest energy that is counted, as in the 2s bands of N, O and F, is left out, so its count can be short.", "Energies are from the Fermi level, and states are counted down to −12 eV, or −17 for As 4s. A shell may have gaps between its marks, so its centre is a mean and needn't be a level. Weight in a distant band can pull a mark far out, and the centre too.", "The U lowers the filled states of the shell that it acts on and raises the empty ones, so these figures depend on its size.", "Densities of states are of both spins, and are converged to about 5%, except beside narrow peaks and in dips. Those at the Fermi level are averaged over about 0.1 eV, so beside a steep edge they take in its tail.", "The rest of the states lies in shells that aren't named, such as most elements' outer s, or in no orbital, as between the atoms. Most metals' empty p shells aren't projected on, so their neighbours' counts and shares take in part of that weight.", "The remaining notes are on the crystal's structure and ground state.", "r²SCAN+U can choose the wrong magnetic order, or give one to a crystal that really has none."], "caution": "The crystal's structure or ground state is in some doubt; see the notes after the results.", "values": {"filled_shells": {"Mn 3d": {"electrons_per_atom": 4.8, "centre_eV": -4.01, "lower_mark_eV": -6.2, "upper_mark_eV": -1.5}, "As 4s": {"electrons_per_atom": 0.6, "centre_eV": -9.28, "lower_mark_eV": -9.6, "upper_mark_eV": -7.3}, "As 4p": {"electrons_per_atom": 1.1, "centre_eV": -5.61, "lower_mark_eV": -6.4, "upper_mark_eV": -3.2}, "O 2p": {"electrons_per_atom": 4.9, "centre_eV": -2.92, "lower_mark_eV": -6.1, "upper_mark_eV": -0.8}}, "states_at_the_fermi_level_per_eV_per_atom": 0.37, "mean_states_per_eV_per_atom_in_ranges_from_the_fermi_level": {"−1.5 to 0 eV": 0.57, "−0.3 to 0 eV": 0.35, "0 to 0.3 eV": 0.34, "0 to 1.5 eV": 0.074}, "shares_at_the_fermi_level_percent": {"O 2p": 92, "Mn 3d": 6, "the rest": 1}, "states_at_the_fermi_level_per_eV_per_atom_of_its_element": {"Mn 3d": 0.21, "As 4s": 0.001, "As 4p": 0.005, "O 2p": 0.5}}, "structure": {"cell": {"a": 4.84, "c": 8.797}, "sites": [["Mg", "2b", 0, 0, 0], ["Mn", "2c", "1/3", "2/3", 0.25], ["As", "2d", "2/3", "1/3", 0.25], ["O", "12i", 0.0092, 0.3625, 0.6361]], "relaxed_in": "r²SCAN+U (U = 1.7 eV on Mn)", "starting_structure": "a calculated one from the Alexandria database"}, "ground_state": {"method": "r²SCAN+U", "program": "our DFT code", "energy_above_hull_meV_per_atom": 100, "magnetic_order": "ferromagnetic"}, "notes_on_the_results": {"notes": ["Within 1.5 eV of the Fermi level the density of states, per eV and atom and averaged over about 0.1 eV, is highest (0.85) at the lower end of that range. Within 1.5 eV of the Fermi level it is lowest (0.000) at the upper end of that range.", "The remaining notes are on the crystal's structure and ground state.", "The electrons with a U may settle in several states, and this is the lowest that a search found in this cell.", "The crystal comes out as a metal with its U, which suits insulators: a U favours moments, and an order of charges or orbitals that would open a gap can be missed."]}, "run_times": {"this_property": ["Our DFT code, r²SCAN+U single point with density of states (18 atoms, 324 k-points, 2,048-point k-mesh for the density of states, spin-polarised): 50 s on 16 vCPUs (AMD EPYC)."]}}